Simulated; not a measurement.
{"formula": "Sr2MgAs2", "space_group": "Ibam", "property": "effective masses", "method": {"name": "r²SCAN+rVV10 without spin–orbit coupling or phonons, as the bare bands' conductivity masses, averaged over each edge's carriers at 300 K", "program": "The DFT code and BoltzTraP2 26.3.1", "known_error": "In our tests against HSE06 with spin–orbit coupling, r²SCAN's mean masses were 8% off for the electrons of 12 semiconductors and 13% off for the holes of nine, which were mostly too light."}, "notes": ["A carrier's mass is the harmonic mean over directions.", "The distance to the next band is the least at one k-point, among the states within 0.1 eV of the edge.", "Coordinates of k are in the reciprocal axes of the conventional cell.", "The remaining notes are on the crystal's structure and ground state.", "The gap in r²SCAN+rVV10 is typically 20 to 30% too narrow, by our tests."], "values": {"electron_mass_mₑ": 0.46, "electron_masses_by_direction_mₑ": {"along c": 0.34, "along b": 0.41, "along a": 0.95}, "electron_density_of_states_mass_mₑ": 0.54, "effective_density_of_conduction_states_at_300_K_per_cm3": 9.9e+18, "conduction_bottom_at": "zone-boundary point k = (0, 1, 0)", "distance_to_the_next_conduction_band_eV": 0.0, "hole_mass_mₑ": 0.58, "hole_masses_by_direction_mₑ": {"along c": 0.38, "along b": 0.44, "along a": 3.4}, "hole_density_of_states_mass_mₑ": 0.78, "effective_density_of_valence_states_at_300_K_per_cm3": 1.7e+19, "valence_top_at": "zone-boundary point k = (0, 1, 0)", "distance_to_the_next_valence_band_eV": 0.04}, "structure": {"cell": {"a": 6.97, "b": 12.662, "c": 6.384}, "sites": [["Sr", "8j", 0.1719, 0.3568, 0], ["Mg", "4a", 0, 0, 0.25], ["As", "8j", 0.2238, 0.1126, 0]], "relaxed_in": "r²SCAN+rVV10", "starting_structure": "a calculated one from the Alexandria database"}, "ground_state": {"method": "r²SCAN+rVV10", "program": "dft", "energy_above_hull_meV_per_atom": 26, "magnetic_order": "none"}, "notes_on_the_results": {"notes": ["The remaining notes are on the crystal's structure and ground state.", "The crystal lies 26 meV per atom above another structure of this formula, one from OQMD in space group Cmc2_1."]}, "run_times": {"this_property": ["r²SCAN+rVV10 single point with band energies (10 atoms, 32 k-points, bands at 40 k-points): 13 s on 4 vCPUs (AMD EPYC).", "r²SCAN+rVV10 single point with band energies, 5 runs (10 atoms, 32 k-points): from 10 s (bands at 192 k-points) to 16 s (bands at 320 k-points) on 16 vCPUs (AMD EPYC), summing to 61 s.", "BoltzTraP2, band interpolation and Boltzmann transport (10 atoms, 5 bands, 624 irreducible k-points): 13 s on 4 vCPUs (Intel Xeon).", "Together these used 18 vCPU-minutes."]}}